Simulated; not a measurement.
{"formula": "Y2PbAt2", "space_group": "R-3m", "property": "orbital make-up of the electronic states", "method": {"name": "r²SCAN+rVV10, with Löwdin's projections of the states", "program": "our DFT code", "known_error": "In our tests on 61 crystals, our DFT code and VASP agreed within 0.05 eV on a centre and 1 point on a share nine times in ten, but another choice of orbitals often changes a share by 10 to 60% of itself, and typically moves a centre by 0.1 eV, or by 0.3 for an early metal's d and 0.7 for a metal's p."}, "notes": ["Our DFT code projects the states on free atoms' orbitals, made orthogonal by Löwdin's method, and our own script averages over energy, so counts and shares are approximate.", "A shell's centre is the mean energy of the middle 80% of its filled states, over all its element's atoms, and its marks are the means around their 10% and 90% points. Its count includes its share of the bonds, so a formally empty shell has one too.", "Energies are from the valence-band top, and states are counted down to −17 eV. A shell may have gaps between its marks, so its centre is a mean and needn't be a level. Weight in a distant band can pull a mark far out, and the centre too.", "The shares of the highest filled and the lowest empty state are means over any states that are degenerate with them. Those within 0.3 eV can differ, since a flatter band nearby can outweigh that state.", "The rest of the states lies in shells that aren't named, such as most elements' outer s, or in no orbital, as between the atoms. Most metals' empty p shells aren't projected on, so their neighbours' counts and shares take in part of that weight.", "The d shell of Y is wide enough to take in part of the neighbours' states, so its weight in the filled states can be too high.", "These states are calculated without spin–orbit coupling, which would split At 6p and Pb 6p, and could mix or swap the make-up of the band edges.", "The remaining notes are on the crystal's structure and ground state.", "Nearly all the compounds of At from which the hull is built are copies of like elements' compounds, so a missing competing phase is likelier than usual.", "Spin–orbit coupling, left out unless a result names it, is strong in At. In our r²SCAN tests it raised four astatides' formation energies by 0.2 eV per At atom, lowered KAtF₄'s by as much, and narrowed the astatides' gaps by up to 0.9 eV.", "Without spin–orbit coupling, the gap in r²SCAN+rVV10 of a compound of Pb, Bi or Po can be far wider than the real one, as it is in PbTe and Bi₂Te₃.", "With spin–orbit coupling a gap in r²SCAN+rVV10 is usually too narrow, so it needn't be nearer the real one than the gap without."], "values": {"filled_shells": {"Y 4d": {"electrons_per_atom": 1.9, "centre_eV": -2.41, "lower_mark_eV": -8.3, "upper_mark_eV": -0.6}, "Pb 6s": {"electrons_per_atom": 1.5, "centre_eV": -8.47, "lower_mark_eV": -8.9, "upper_mark_eV": -7.5}, "Pb 6p": {"electrons_per_atom": 3.3, "centre_eV": -1.39, "lower_mark_eV": -3.1, "upper_mark_eV": -0.6}, "At 6p": {"electrons_per_atom": 5.2, "centre_eV": -3.66, "lower_mark_eV": -4.6, "upper_mark_eV": -2.5}}, "shares_within_0.3_eV_of_the_valence_band_top_percent": {"Y 4d": 47, "Pb 6p": 40, "At 6p": 12, "the rest": 1}, "shares_within_0.3_eV_of_the_conduction_band_bottom_percent": {"Y 4d": 89, "At 6p": 4, "Pb 6p": 3, "the rest": 4}, "shares_of_the_highest_filled_state_percent": {"Y 4d": 42, "Pb 6p": 40, "At 6p": 18, "the rest": 1}, "shares_of_the_lowest_empty_state_percent": {"Y 4d": 94, "At 6p": 3, "the rest": 3}}, "structure": {"cell": {"a": 4.43, "c": 32.565}, "sites": [["Y", "6c", 0, 0, 0.3847], ["Pb", "3a", 0, 0, 0], ["At", "6c", 0, 0, 0.2195]], "relaxed_in": "r²SCAN+rVV10", "starting_structure": "a guess, made by putting other elements into another crystal's structure, with its cell estimated from like compounds, by learned potentials and a fit to DFT's volumes"}, "ground_state": {"method": "r²SCAN+rVV10", "program": "our DFT code", "energy_above_hull_meV_per_atom": 0, "magnetic_order": "none"}, "notes_on_the_results": {"notes": ["The remaining notes are on the crystal's structure and ground state.", "Spin–orbit coupling takes the ground state's density of states at the Fermi level from 0.00 to 0.13 per eV per atom."]}, "run_times": {"this_property": ["Our DFT code, r²SCAN+rVV10 single point with density of states (5 atoms, 8×8×8 k-mesh, 15×15×15 k-mesh for the density of states): 19 s on 16 vCPUs (Intel Xeon)."]}}